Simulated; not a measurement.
{"formula": "Ni(VO)2(PO4)2", "space_group": "P2_1/c", "property": "relaxed structure and formation energy", "method": {"name": "r²SCAN+U (U = 2.4 eV on Ni and 1 eV on V)", "program": "dft", "known_error": "On oxides and halides with a U in our tests, it missed measured formation enthalpies by 0.03 eV per atom and volumes by 1% on average. Its competing phases and elements may have used any of our builds. Put on one zero, their energies agreed within 0.13 meV per atom in nine of ten, but about one magnetic run in fifty ended in another state."}, "notes": ["A learned potential took the relaxation's first steps, and DFT finished it. No distortion of lower symmetry was looked for, except any that an order of spins or orbitals brings, so the crystal may be unstable against one.", "The hull is built from a list of measured and predicted phases of these elements, in the same method. Most of those were relaxed by a learned potential and then loosely by DFT, which in a few left the potential's cell as it was.", "The energies of the metals with a U, and of O₂, F₂ and Cl₂, each have a shift that is fitted to measured formation enthalpies.", "A label such as O1 counts that element's sites, in the structure's order.", "The formation energy is relative to Ni's fitted energy, V's fitted energy, black P (measured enthalpies usually start from red P or else from white P, which lies higher) and O₂'s fitted energy.", "Our list of phases has no other structure of this formula, so none was compared.", "Its gap is called direct or indirect in the zone of the magnetic cell, which is twice as large as the crystal's primitive cell and folds its bands.", "In our tests on oxides, the gap in r²SCAN with a U missed measured ones by 0.5 eV on average, and was about as often too wide as too narrow.", "r²SCAN+U can choose the wrong magnetic order, or give one to a crystal that really has none."], "caution": "Some of these results are doubtful; see the notes after them.", "structure": {"cell": {"a": 6.331, "b": 7.277, "c": 7.358, "beta": 89.92}, "sites": [["Ni", "2a", 0, 0, 0], ["V", "4e", 0.2568, 0.22, 0.3298], ["P", "4e", 0.2516, 0.6232, 0.127], ["O", "4e", 0.0585, 0.7469, 0.6211], ["O", "4e", 0.2224, 0.0042, 0.794], ["O", "4e", 0.2287, 0.1596, 0.1141], ["O", "4e", 0.2615, 0.5088, 0.9542], ["O", "4e", 0.4454, 0.7458, 0.1467]], "relaxed_in": "r²SCAN+U (U = 2.4 eV on Ni and 1 eV on V)", "before_relaxation": {"source": "a calculated one from the Materials Project", "space_group": "P2_1/c", "cell": {"a": 6.423, "b": 7.418, "c": 7.39, "beta": 90.12}, "sites": [["Ni", "2a", 0, 0, 0], ["V", "4e", 0.255, 0.2207, 0.3342], ["P", "4e", 0.2503, 0.622, 0.1277], ["O", "4e", 0.0619, 0.7458, 0.624], ["O", "4e", 0.221, 0.005, 0.7946], ["O", "4e", 0.2272, 0.1642, 0.1095], ["O", "4e", 0.2545, 0.5096, 0.9536], ["O", "4e", 0.4459, 0.7396, 0.1463]]}}, "values": {"formation_energy_eV_per_atom": -2.372, "energy_above_hull_meV_per_atom": 0, "band_gap_eV": 1.76, "gap_is_direct": false, "least_direct_gap_eV": 1.79, "density_g_per_cm3": 3.75, "volume_Å3_per_atom": 11.3, "magnetic_order": "antiferromagnetic", "kind_of_order_is_decided_in_this_method": true, "net_moment_μB_per_formula_unit": 0.0, "dimensions_of_bonding": 3, "is_polar": false, "nearest_neighbours_Å": {"P–O": 1.52, "V–O": 1.66, "Ni–O": 2.04}, "neighbours": {"Ni": "6 O (4 at 2.04 and 2 at 2.07 Å) [NiO₆ octahedron, angles 78 to 102°]", "V": "6 O (1 at 1.66 and 5 at 1.90 to 2.27 Å) [VO₆ octahedron, uneven bonds, angles 74 to 103°]", "P": "4 O (2 at 1.52 and 2 at 1.55 Å)", "O1 and O2": "1 P at 1.55 Å, 1 Ni at 2.04 to 2.07 Å and 1 V at 2.04 Å", "O3": "2 V at 1.66 and 2.27 Å and 1 Ni at 2.04 Å", "O4 and O5": "1 P at 1.52 Å and 1 V at 1.90 Å (P–O–V 139 to 152°)"}, "shortest_distances_of_other_pairs_Å": {"Ni–V": 2.89, "V–V": 3.7}, "lowest_mixture_of_other_formulas": [{"formula": "V4O5(PO4)2", "space_group": "P1", "share_of_atoms": 0.633, "formation_energy_eV_per_atom": -2.478, "structure_is_from": "the Materials Project"}, {"formula": "Ni2P2O7", "space_group": "P2_1/c", "share_of_atoms": 0.367, "formation_energy_eV_per_atom": -2.1, "structure_is_from": "the Materials Project"}], "energy_above_that_mixture_meV_per_atom": -33}, "notes_on_the_results": {"notes": ["Through its 6 O, Ni shares faces with 2 V, and corners with 2 V and 4 P. Through its 6 O, V shares a face with 1 Ni, and corners with 1 Ni, 2 V (V–O–V 140°) and 4 P. Through its 4 O, P shares corners with 2 Ni and 4 V.", "The relaxed crystal is itself among the listed phases, one from the Materials Project, and the Materials Project or the COD lists a sample in its space group.", "Occupations of the d shells' natural orbitals, out of 1 for each spin, with U = 2.4 eV on Ni and 1 eV on V: Ni, majority 1.00 × 2, 0.99 × 2, 0.98 and minority 1.00 × 2, 0.99, 0.13 × 2; V, majority 0.99, 0.35, 0.28, 0.27, 0.23 and minority 0.30, 0.24, 0.22, 0.18, 0.09.", "The electrons with a U may settle in several states, and this is the lowest that a search found in this cell."]}, "run_times": {"relaxation_and_ground_state": ["The learned potential PET-OMat, first guess at the structure, which DFT may not use (30 atoms): 12 s on 4 vCPUs (Intel Xeon).", "r²SCAN+U single point, 28 runs (spin-polarised): from 9 s (30 atoms, 36 k-points, light settings) to 63 s (60 atoms, 64 k-points) on 16 vCPUs (AMD EPYC), summing to 8.4 min.", "r²SCAN+U single point (30 atoms, 36 k-points, light settings): 16 s on 4 vCPUs (AMD EPYC).", "r²SCAN+U search for the lowest filling of the orbitals, 2 runs (spin-polarised, light settings): 36 s (60 atoms, 4 k-points) and 63 s (30 atoms, 8 k-points) on 4 vCPUs (AMD EPYC).", "r²SCAN+U relaxation (30 atoms, 36 k-points, spin-polarised, 10 steps): 35 s on 16 vCPUs (AMD EPYC).", "r²SCAN+U single point with band energies, 3 runs (60 atoms, 64 k-points, spin-polarised): from 82 s (bands at 30 k-points) to 2.0 min (bands at 56 k-points) on 16 vCPUs (AMD EPYC), summing to 4.8 min.", "Together these used 3.8 vCPU-hours."]}}